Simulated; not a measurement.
{"formula": "Gd3U2O10", "space_group": "Cm", "property": "magnetic ground state among collinear orders", "method": {"name": "r²SCAN+U (U = 1 eV on uranium)", "program": "dft", "known_error": "On oxides and halides of Ce and uranium we have tested it on only two measured magnets, which are too few to give its error."}, "notes": ["The moments are spins alone, and a site's is that within a sphere whose radius is about 0.4 of its atom's shortest bond.", "A label such as Gd3 counts that element's sites, in the structure's order.", "The values with spin–orbit coupling rest on a further run, with no atom moved and the spins started along c. All the others leave it out. A small change in an actinide's spin doesn't show that the coupling matters little.", "The moments on uranium are the spins alone, without the orbital moment, which opposes the spin and is usually as large or larger. The real moments on uranium, and their order, may be quite different, or they may vanish.", "In our tests on UO₂, CeO₂ and CeF₃, the gap in r²SCAN+U was about 1 to 3 eV too narrow (against the measured gaps in Chen and Kaltsoyannis, J. Phys. Chem. C 126, 11426, 2022; Lukens et al., Chemical Science, 2023; and Itoh et al., Journal of Luminescence, 2009).", "With spin–orbit coupling a gap in r²SCAN+U is usually too narrow, so it needn't be nearer the real one than the gap without.", "With a U, an order of the f orbitals can distort a crystal far more than it really does."], "caution": "Some of these results are doubtful; see the notes after them.", "values": {"magnetic_order": "ferrimagnetic", "kind_of_order_is_decided_in_this_method": false, "net_moment_μB_per_formula_unit": 6.0, "magnetisation_T": 0.36, "site_moments_μB": {"Gd3": -6.88, "Gd1": 6.87, "Gd2": 6.87, "U2": -0.86, "U1": -0.08, "O2": 0.03}, "with_spin_orbit": {"sizes_of_spin_moments_μB": {"Gd": 6.84, "U": {"from": 0.08, "to": 0.77}}, "net_spin_moment_μB_per_formula_unit": 6.05}, "without_it_on_the_same_k_points": {"sizes_of_spin_moments_μB": {"Gd": 6.87, "U": {"from": 0.08, "to": 0.86}}, "net_spin_moment_μB_per_formula_unit": 6.0}, "list_of_orders_from_another_structure_or_filling": [{"order": "spins opposed in none of the U–U pairs at 3.81 Å, none at 3.84 Å, none of the Gd–Gd pairs at 3.71 Å, none at 3.79 Å, all at 3.81 Å, half of the Gd–U pairs at 3.72 Å and none at 3.77 Å", "energy_meV_per_magnetic_atom": -0.5}, {"order": "spins opposed in none of the U–U pairs at 3.81 Å, none at 3.84 Å, all of the Gd–Gd pairs at 3.71 Å, all at 3.79 Å, half at 3.81 Å, 1/4 of the Gd–U pairs at 3.72 Å and half at 3.77 Å", "energy_meV_per_magnetic_atom": -0.4}, {"order": "spins opposed in none of the U–U pairs at 3.81 Å, none at 3.84 Å, all of the Gd–Gd pairs at 3.71 Å, all at 3.79 Å, half at 3.81 Å, 3/4 of the Gd–U pairs at 3.72 Å and half at 3.77 Å", "energy_meV_per_magnetic_atom": 0.0}, {"order": "parallel spins", "energy_meV_per_magnetic_atom": 0}, {"order": "Gd opposed to U (spins opposed in none of the U–U pairs at 3.81 Å, none at 3.84 Å, none of the Gd–Gd pairs at 3.71 Å, none at 3.79 Å, none at 3.81 Å, all of the Gd–U pairs at 3.72 Å and all at 3.77 Å)", "energy_meV_per_magnetic_atom": 1.8}, {"order": "spins opposed in all of the U–U pairs at 3.81 Å, half at 3.84 Å, none of the Gd–Gd pairs at 3.71 Å, half at 3.79 Å, half at 3.81 Å, half of the Gd–U pairs at 3.72 Å and half at 3.77 Å", "energy_meV_per_magnetic_atom": 41}]}, "structure": {"cell": {"a": 11.807, "b": 5.38, "c": 8.38, "beta": 133}, "sites": [["Gd", "2a", 0, 0, 0], ["Gd", "2a", 0.2035, 0, 0.8075], ["Gd", "2a", 0.6018, 0, 0.402], ["U", "2a", 0.4061, 0, 0.609], ["U", "2a", 0.8004, 0, 0.1997], ["O", "4b", 0.0957, 0.2695, 0.8959], ["O", "4b", 0.2109, 0.2473, 0.3006], ["O", "4b", 0.3066, 0.2383, 0.6909], ["O", "4b", 0.3966, 0.2572, 0.1122], ["O", "4b", 0.4981, 0.244, 0.5142]], "relaxed_in": "r²SCAN+U (U = 1 eV on uranium)", "starting_structure": "a guess, made by putting other elements into another crystal's structure, and relaxing or resizing it with learned potentials"}, "ground_state": {"method": "r²SCAN+U", "program": "dft", "energy_above_hull_meV_per_atom": 9}, "notes_on_the_results": {"notes": ["By their coarse meshes of k-points, the list's energies can be several meV off.", "The runs in the list of orders had another structure, spin state or filling of the orbitals than the ground state, so their energies don't measure the coupling of its spins.", "The crystal's relaxation began in space group C2/m with 15 atoms in the primitive cell, and didn't keep that symmetry.", "Another structure of this formula, one built by analogy with a form of La₃U₂O₁₀, in space group P-1, lies 9 meV per atom below the crystal.", "The magnetic order is undecided, since the lowest states are too close to rank with confidence. One of them has a net moment of 8.0 μB per formula unit, and the values are for another. Gd spins are parallel out to 3.79 Å, and opposed in all of the Gd1–Gd3 pairs at 3.81 Å and in all of the Gd2–Gd3 pairs at 3.83 Å.", "No state is clearly lower than this one, of those found from 30 collinear starts. The list's distances and energies, per magnetic atom, are from rougher runs with fewer k-points, on the structure to which parallel spins first relaxed. The order that ends lowest has none of Gd–Gd at 3.71 Å, none at 3.79 Å, all at 3.81 Å, half of Gd–U at 3.72 Å and all at 3.77 Å opposed. The comparison of the orders puts this state 0.7 meV per magnetic atom below parallel spins. In the rougher runs, an opposed order at +0.7 meV per magnetic atom has a gap in r²SCAN+U that is 0.18 eV wider than parallel spins'. The comparison of the orders leaves out another run of the search, which is ferrimagnetic, with a net 8.0 μB per formula unit, and lies 0.5 meV per magnetic atom below this state. The list leaves out further states, from +0.5 up. The atoms that count as magnetic here are all of the Gd and half of the U.", "This order ends lower than any in the list, after a relaxation that shifts atoms by up to 0.05 Å.", "Parallel spins gain 21 meV per magnetic atom in a state that another run of the search reached, and that their final run lacks. The comparison of the orders is with that run. So the difference isn't counted as a coupling of the spins, and parallel ones may lie lower still. Much of that gain may come from another filling of the f orbitals.", "The electrons with a U may settle in several states, and this is the lowest that a search found in this cell. The orbitals with a U have less symmetry than the starting structure, and the atoms were free to follow."]}}